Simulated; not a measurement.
{"formula": "KLiYF5", "space_group": "P2_1/c", "property": "phonon spectrum", "method": {"name": "harmonic phonons by finite displacements in r²SCAN", "program": "The DFT code for the forces and phonopy 4.13 for the interpolation, with our own scripts for the force constants and sums", "known_error": "In our tests of r²SCAN on insulators without moments, the highest optical frequency at Γ, without any longitudinal shift, was typically 1.3% from the measured one (91 crystals) and the entropy at 298 K 1.2% (62), with nine in ten within about 6 and 4%, but one soft polar mode was 30% too low."}, "notes": ["The force constants are from frozen waves at 8 distinct wavevectors, on a superlattice that is at least 12 Å across.", "The LO–TO splitting is from Born charges and ε∞ found by perturbation theory with r²SCAN.", "The optical frequencies at Γ are without the shift of the longitudinal modes.", "The sums over the modes are given whether or not the crystal survives to each temperature, and leave out anharmonicity and thermal expansion.", "An instability between the calculated wavevectors could be missed, as could a weak one to a uniform strain.", "The Debye temperature is that of a Debye spectrum with the same mean frequency, and can lie far from the usual one, which rests on the sound waves.", "The dispersion's lines are in the reciprocal axes of the conventional cell, and run from Γ up to the wave that doubles the primitive cell. A point with * is interpolated, which is least sure for the lowest branches, and can make a real mode imaginary. At ζ = 0 the longitudinal modes have their shift for that direction. Only the lowest and the highest modes are listed, and … stands for the rest.", "Wavevectors q are in the reciprocal axes of the conventional cell.", "The remaining notes are on the crystal's structure and ground state.", "The gap of a halide in r²SCAN is typically 25 to 35% too narrow, by our tests."], "values": {"has_imaginary_modes": false, "highest_frequency_cm-1": 575, "optical_frequencies_at_gamma_cm-1": [56, 66, 81, 96, 97, 101, 109, 113, 115, 115, 117, 117, 127, 130, 135, 139, 145, 146, 147, 148, 160, 161, 162, 163, 163, 169, 172, 179, 186, 186, 190, 190, 191, 195, 196, 197, 206, 211, 214, 220, 222, 225, 235, 241, 260, 263, 264, 268, 276, 278, 278, 280, 284, 285, 288, 294, 297, 301, 305, 313, 314, 327, 333, 333, 336, 340, 340, 343, 349, 351, 352, 360, 363, 367, 371, 372, 399, 402, 412, 430, 431, 435, 439, 440, 448, 466, 476, 481, 485, 503, 506, 517, 569], "highest_longitudinal_frequency_at_gamma_cm-1": 575, "frequencies_at_zone_boundary_cm-1": {"q = (0, 1/2, 0)": [36, 36, 39, 39, 64, 64, 94, 94, 109, 109, 115, 115, 118, 118, 125, 125, 130, 130, 140, 140, 146, 146, 153, 153, 162, 162, 166, 166, 171, 171, 183, 183, 187, 187, 192, 192, 199, 199, 204, 204, 212, 212, 222, 222, 233, 233, 246, 246, 267, 267, 272, 272, 278, 278, 284, 284, 291, 291, 296, 296, 308, 308, 311, 311, 332, 332, 338, 338, 342, 342, 351, 351, 355, 355, 363, 363, 370, 370, 391, 391, 421, 421, 424, 424, 435, 435, 453, 453, 470, 470, 487, 487, 513, 513, 568, 568], "q = (0, 0, 1/2)": [58, 58, 76, 76, 79, 79, 101, 101, 109, 109, 116, 116, 119, 119, 124, 124, 132, 132, 141, 141, 142, 142, 149, 149, 161, 161, 168, 168, 172, 172, 176, 176, 189, 189, 197, 197, 205, 205, 207, 207, 214, 214, 221, 221, 237, 237, 244, 244, 253, 253, 264, 264, 269, 269, 276, 276, 284, 284, 290, 290, 298, 298, 318, 318, 333, 333, 336, 336, 345, 345, 359, 359, 364, 364, 368, 368, 400, 400, 406, 406, 414, 414, 417, 417, 429, 429, 460, 460, 471, 471, 497, 497, 515, 515, 535, 535], "q = (1/2, 1/2, 0)": [60, 60, 75, 75, 82, 82, 102, 102, 115, 115, 117, 117, 127, 127, 130, 130, 139, 139, 144, 144, 145, 145, 151, 151, 154, 154, 162, 162, 168, 168, 172, 172, 179, 179, 189, 189, 196, 196, 203, 203, 205, 205, 222, 222, 230, 230, 244, 244, 255, 255, 274, 274, 280, 280, 283, 283, 291, 291, 294, 294, 308, 308, 313, 313, 318, 318, 334, 334, 347, 347, 351, 351, 359, 359, 376, 376, 395, 395, 402, 402, 416, 416, 420, 420, 428, 428, 446, 446, 466, 466, 488, 488, 528, 528, 553, 553], "q = (1/2, 0, 0)": [60, 63, 65, 74, 82, 90, 101, 107, 110, 115, 118, 118, 119, 129, 129, 130, 132, 135, 140, 142, 145, 147, 152, 156, 158, 159, 163, 168, 168, 170, 174, 176, 177, 177, 185, 189, 192, 197, 201, 203, 204, 211, 214, 223, 232, 239, 241, 242, 261, 266, 268, 273, 276, 279, 283, 284, 288, 292, 293, 296, 299, 310, 312, 316, 316, 326, 334, 334, 341, 348, 350, 352, 360, 364, 365, 378, 390, 398, 401, 403, 406, 409, 422, 432, 438, 440, 443, 446, 460, 479, 481, 485, 502, 532, 548, 571], "q = (1/2, 0, 1/2)": [63, 63, 82, 82, 84, 84, 87, 87, 99, 99, 110, 110, 119, 119, 122, 122, 131, 131, 141, 141, 145, 145, 149, 149, 154, 154, 165, 165, 171, 171, 176, 176, 184, 184, 191, 191, 203, 203, 204, 204, 209, 209, 227, 227, 233, 233, 239, 239, 245, 245, 268, 268, 272, 272, 281, 281, 289, 289, 297, 297, 316, 316, 328, 328, 332, 332, 334, 334, 336, 336, 352, 352, 357, 357, 377, 377, 384, 384, 402, 402, 424, 424, 425, 425, 440, 440, 465, 465, 471, 471, 485, 485, 504, 504, 529, 529], "q = (0, 1/2, 1/2)": [64, 64, 69, 69, 81, 81, 104, 104, 109, 109, 110, 110, 119, 119, 125, 125, 132, 132, 142, 142, 150, 150, 151, 151, 160, 160, 164, 164, 169, 169, 174, 174, 192, 192, 198, 198, 204, 204, 206, 206, 216, 216, 219, 219, 236, 236, 240, 240, 254, 254, 264, 264, 268, 268, 280, 280, 282, 282, 293, 293, 302, 302, 317, 317, 331, 331, 332, 332, 351, 351, 352, 352, 365, 365, 378, 378, 398, 398, 406, 406, 414, 414, 417, 417, 434, 434, 439, 439, 487, 487, 498, 498, 515, 515, 533, 533], "q = (1/2, 1/2, 1/2)": [72, 72, 78, 78, 85, 85, 95, 95, 95, 95, 100, 100, 117, 117, 120, 120, 134, 134, 135, 135, 150, 150, 151, 151, 162, 162, 166, 166, 168, 168, 179, 179, 180, 180, 191, 191, 198, 198, 203, 203, 213, 213, 228, 228, 229, 229, 239, 239, 244, 244, 265, 265, 272, 272, 286, 286, 289, 289, 296, 296, 322, 322, 322, 322, 328, 328, 334, 334, 337, 337, 354, 354, 355, 355, 378, 378, 392, 392, 400, 400, 417, 417, 429, 429, 435, 435, 458, 458, 478, 478, 487, 487, 513, 513, 522, 522]}, "dispersion_cm-1": {"(ζ, 0, 0)": {"ζ = 0": [0, 0, 0, 56, 66, 81, 96, 97, 101, 109, 113, 115, 115, 117, 120, 127, 130, "…", 485, 503, 506, 569, 573], "ζ = 1/4*": [37, 40, 69, 71, 79, 89, 96, 98, 103, 103, 114, 115, 119, 120, 124, "…", 485, 502, 522, 558, 572], "ζ = 1/2": [60, 63, 65, 74, 82, 90, 101, 107, 110, 115, 118, 118, 119, 129, 129, "…", 485, 502, 532, 548, 571]}, "(0, ζ, 0)": {"ζ = 0": [0, 0, 0, 56, 66, 81, 96, 97, 105, 109, 113, 115, 115, 117, 117, 127, 130, "…", 493, 506, 517, 566, 569], "ζ = 1/4*": [19, 20, 34, 50, 56, 87, 88, 97, 106, 112, 113, 115, 116, 117, 120, "…", 491, 508, 516, 567, 569], "ζ = 1/2": [36, 36, 39, 39, 64, 64, 94, 94, 109, 109, 115, 115, 117, 117, 125, 125, 130, 130, 140, 140, 146, 146, 153, 153, 162, 162, 166, 166, 171, 171, "…", 453, 453, 470, 470, 487, 487, 513, 513, 568, 568]}, "(0, 0, ζ)": {"ζ = 0": [0, 0, 0, 56, 66, 81, 96, 97, 101, 109, 113, 115, 115, 117, 119, 127, 130, "…", 485, 503, 506, 549, 569], "ζ = 1/4*": [40, 44, 68, 68, 77, 80, 93, 95, 104, 109, 112, 113, 118, 120, 120, "…", 494, 507, 510, 542, 555], "ζ = 1/2": [58, 58, 76, 76, 79, 79, 101, 101, 109, 109, 116, 116, 119, 119, 124, 124, 132, 132, 141, 141, 142, 142, 149, 149, 161, 161, 168, 168, 172, 172, "…", 460, 460, 471, 471, 497, 497, 515, 515, 535, 535]}}, "density_of_states": {"bin_width_cm-1": 40, "percent_of_modes": [0, 4, 10, 12, 13, 9, 8, 9, 10, 6, 8, 4, 4, 2, 0]}, "mean_frequency_cm-1": 263, "mean_frequency_by_element_cm-1": {"K": 142, "Li": 410, "Y": 203, "F": 269}, "debye_temperature_of_the_mean_frequency_K": 504, "widest_gap_cm-1": 0, "zero_point_energy_meV_per_atom": 48.9, "vibrational_free_energy_meV_per_atom": {"50 K": 49, "100 K": 47, "200 K": 35, "298 K": 14, "600 K": -90, "1000 K": -286}, "vibrational_entropy_J_per_K_mol_atoms": {"50 K": 1.6, "100 K": 6.4, "200 K": 16.4, "298 K": 24.4, "600 K": 40.4, "1000 K": 52.9}, "isochoric_heat_capacity_J_per_K_mol_atoms": {"50 K": 3.8, "100 K": 10.4, "200 K": 18.3, "298 K": 21.4, "600 K": 24.0, "1000 K": 24.6}, "isochoric_specific_heat_at_298_K_J_per_g_K": 0.745, "mean_on_site_force_constant_N_per_m": {"K": 52, "Li": 75, "Y": 278, "F": 95}, "rms_displacement_along_one_axis_at_298_K_Å": {"K": 0.119, "Li": 0.123, "Y": 0.079, "F": 0.115}, "rms_displacement_along_one_axis_at_0_K_Å": {"K": 0.059, "Li": 0.084, "Y": 0.036, "F": 0.065}, "rms_displacement_by_axis_at_298_K_Å": {"K": {"a": 0.117, "b": 0.117, "c": 0.117}, "Li": {"a": 0.124, "b": 0.123, "c": 0.126}, "Y": {"a": 0.078, "b": 0.085, "c": 0.078}, "F": {"a": 0.108, "b": 0.124, "c": 0.11}}}, "structure": {"cell": {"a": 6.447, "b": 11.697, "c": 6.269, "beta": 113.58}, "sites": [["K", "4e", 0.0551, 0.1508, 0.0408], ["Li", "4e", 0.4394, 0.745, 0.5391], ["Y", "4e", 0.3176, 0.5026, 0.18], ["F", "4e", 0.044, 0.5095, 0.8249], ["F", "4e", 0.276, 0.6966, 0.2218], ["F", "4e", 0.2908, 0.175, 0.7834], ["F", "4e", 0.3345, 0.5331, 0.549], ["F", "4e", 0.4619, 0.1058, 0.4627]], "relaxed_in": "r²SCAN", "starting_structure": "a measured one from the Crystallography Open Database"}, "ground_state": {"method": "r²SCAN", "program": "dft", "energy_above_hull_meV_per_atom": 0, "magnetic_order": "none"}, "notes_on_the_results": {"notes": ["The zone's boundary is listed only where a wave doubles the cell. The softest mode there has 42% of its kinetic energy on Y, 40% on F and 16% on K, and moves the atoms mostly along a.", "The spectrum has no gap wider than 6 cm⁻¹."]}, "run_times": {"this_property": ["r²SCAN single point (32 atoms, 32 k-points): 34 s on 4 vCPUs (AMD EPYC).", "r²SCAN single point, 216 runs: from 10 s (32 atoms, 32 k-points) to 39 s (64 atoms, 16 k-points) on 16 vCPUs (AMD EPYC), summing to 72 min.", "r²SCAN DFPT permittivity and Born charges with their ground state (32 atoms, 24 k-points, further k-points of its own for the field's response): 25 s on 16 vCPUs (AMD EPYC).", "phonopy, phonon spectrum and thermal properties from given force constants (32 atoms): 11 s on 4 vCPUs (AMD EPYC).", "phonopy, phonon density of states from given force constants (32 atoms): 5 s on 4 vCPUs (AMD EPYC).", "phonopy, phonon dispersion from given force constants (32 atoms): 3 s on 4 vCPUs (AMD EPYC).", "Together these used 19 vCPU-hours."]}}